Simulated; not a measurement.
{"formula": "Mg2VO4", "space_group": "I4_1/amd", "property": "quasiparticle band gap", "method": {"name": "G₀W₀ from HSE06, without phonons or spin–orbit coupling, but for the values that name the coupling", "program": "VASP 6.6.1", "known_error": "In our tests on 15 magnetic insulators of 3d metals, G₀W₀ from HSE06 was within 0.45 eV of the measured gap, mostly an optical one, in five of divalent manganese, and 0.8 to 1.8 eV too wide in the others, but in one more, which r²SCAN leaves nearly without a gap, it was 1.1 eV too narrow."}, "notes": ["The d orbitals of V are filled as in the ground state, but neither HSE06 nor G₀W₀ has a U.", "The least direct gap is taken within one spin.", "Excitations within a partly filled d shell can absorb light far below this gap.", "VASP gives the quasiparticle levels, in the ground state's magnetic order, and our own scripts extrapolate them in k-points and basis and interpolate them between k-points.", "Coordinates of k are in the reciprocal axes of the conventional cell.", "The remaining notes are on the crystal's structure and ground state.", "A real form can lie above another if it is made at high pressure or temperature. DFT can also misrank two forms, as r²SCAN puts rutile above anatase, and hcp Co above bcc.", "r²SCAN+U can choose the wrong magnetic order, or give one to a crystal that really has none.", "A U can give moments to a compound with one d electron that really has none, as it does the metal SrVO₃, and VO₂, whose ions really pair."], "caution": "Some of these results are doubtful; see the notes after them.", "values": {"band_gap_eV": 3.39, "gap_type": "indirect, but nearly direct", "valence_top_at": "near k = (0, 0, 0.81)", "conduction_bottom_at": "near k = (0, 0, 0.59)", "least_direct_gap_eV": 3.4, "least_direct_gap_at": "near k = (0, 0, 0.76)", "numerical_error_eV": 0.2, "band_gap_with_spin_orbit_eV": 3.42, "band_gap_in_HSE06_eV": 2.39, "distance_between_the_two_spins'_valence_tops_eV": 2.8, "distance_between_the_two_spins'_conduction_bottoms_eV": 0.68, "quasiparticle_weight_at_valence_top": 0.77, "quasiparticle_weight_at_conduction_bottom": 0.76}, "structure": {"origin_choice": 2, "cell": {"a": 5.84, "c": 8.467}, "sites": [["Mg", "8c", 0, 0, 0], ["V", "4b", 0, 0.25, 0.375], ["O", "16h", 0, 0.0018, 0.2454]], "relaxed_in": "r²SCAN+U (U = 1 eV on V)", "starting_structure": "a calculated one from the Materials Project"}, "ground_state": {"method": "r²SCAN+U", "program": "our DFT code", "energy_above_hull_meV_per_atom": 43, "band_gap_eV": 0.7, "magnetic_order": "ferromagnetic", "kind_of_order_is_decided_in_this_method": false}, "notes_on_the_results": {"notes": ["At their nearest, the two edges' k-points lie 0.16 Å⁻¹ apart.", "Both edges belong to the majority spin.", "Other k-points, in another valley or along a flat band, lie so near an edge in energy that whether the gap is direct is too close to tell.", "The valence top of the majority spin lies 2.80 eV above the other spin's, and the conduction bottom of the majority spin lies 0.68 eV below the other spin's. The two bottoms lie 0.88 eV apart in r²SCAN+U and 0.71 eV apart in HSE06.", "By their charge within the atoms' spheres, at the nearest k-points that were calculated, the states at the top are 56% V d and 32% O p, and those at the bottom 76% V d. Those at the other spin's bottom are 76% V d. In these runs HSE06's own gap is 2.39 eV. The electrons' permittivity ε∞, in the RPA on HSE06's orbitals, is 3.2 on the finest mesh. The quasiparticles' weights Z are 0.77 at the top and 0.76 at the bottom.", "Convergence: meshes of 4 and 16 k-points, with the screening and the empty bands cut off at 100 eV, put the two edge states 3.16 eV apart. Extrapolating the mesh changes that by 0.00 eV, and extrapolating the basis by +0.22 eV. These steps are numerical, and only their sum is G₀W₀'s gap. The basis's effect was found by G₀W₀ from r²SCAN+U on a coarse mesh, with cutoffs of up to 380 eV, and carried to these states by a fit on their orbitals. The gap's numerical error is about ±0.20 eV, mostly from the basis. The error of the conduction bottoms' distance is about ±0.18 eV.", "With spin–orbit coupling and the spins along c, the gap is 3.42 eV and the two spins' conduction bottoms lie 0.65 eV apart. The shifts are those of like states in self-consistent r²SCAN+U, at the edges' k-points and others near them in energy. That run has a U of 4 eV, starts from the collinear filling of the d orbitals, and tries no other.", "The remaining notes are on the crystal's structure and ground state.", "Another structure of this formula, one built by analogy in space group Imma, lies 29 meV per atom below the crystal.", "The magnetic order is undecided, since the lowest states are too close to rank with confidence.", "The gap depends on the order: in r²SCAN+U and on the same k-points, another state, with opposed spins and no net moment, has a gap that is 0.11 eV wider."]}, "run_times": {"this_property": ["Our DFT code, r²SCAN+U single point with band energies (14 atoms, 7×7×7 k-mesh, bands at 2 k-points, spin-polarised): 18 s on 4 vCPUs (AMD EPYC)."]}}